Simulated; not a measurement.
{"formula": "CaYSc", "space_group": "C2/m", "property": "electric field gradients and quadrupole couplings", "method": {"name": "r²SCAN", "program": "dft", "known_error": "These runs use the DFT code's usual PAW data, as the ground state did."}, "notes": ["The gradients are for atoms at rest. Vzz is the tensor's principal value of largest size. A coupling is the size of eQVzz/h, for the isotope's tabulated quadrupole moment Q (Stone, IAEA, INDC(NDS)-0833, 2021).", "The gradients are those of the magnetic state, whose order, uneven filling of the orbitals or slight distortion can give a site a gradient or an asymmetry that the structure's symmetry forbids. Where it makes a site's atoms differ, the largest is given. An NQR line leaves out the hyperfine field of that order, which would split it."], "caution": "Some of these results are doubtful; see the notes after them.", "values": {"sites": {"Ca": {"Vzz_1e21_V_per_m2": -1.18, "asymmetry": 0.48, "isotope": "43Ca", "quadrupole_coupling_size_MHz": 1.16, "highest_NQR_line_MHz": 0.244}, "Y": {"Vzz_1e21_V_per_m2": -3.08, "asymmetry": 0.04}, "Sc": {"Vzz_1e21_V_per_m2": -2.11, "asymmetry": 0.72, "Vzz_axis": "along b", "isotope": "45Sc", "quadrupole_coupling_size_MHz": 11.2, "highest_NQR_line_MHz": 2.28}}}, "structure": {"cell": {"a": 12.275, "b": 3.688, "c": 9.356, "beta": 111.02}, "sites": [["Ca", "4i", 0.1565, 0, 0.0819], ["Y", "4i", 0.4999, 0, 0.3118], ["Sc", "4i", 0.1967, 0, 0.5922]], "relaxed_in": "r²SCAN", "starting_structure": "a calculated one from the Alexandria database"}, "ground_state": {"method": "r²SCAN", "program": "dft", "energy_above_hull_meV_per_atom": 98, "magnetic_order": "antiferromagnetic"}, "notes_on_the_results": {"notes": ["At Ca and Y, a coarser mesh of k-points may change the gradient by up to a quarter, or by 0.04 × 10²¹ V/m² where it is small.", "The remaining notes are on the crystal's structure and ground state.", "Only some starts reach its moments, and DFT often gives such a metal moments that the real one lacks, so this one's may not be real."]}, "run_times": {"this_property": ["r²SCAN single point with electric field gradients (12 atoms, 480 k-points, spin-polarised): 2.8 min on 16 vCPUs (Intel Xeon).", "r²SCAN single point with electric field gradients on a coarser k-mesh as a check (12 atoms, 216 k-points, spin-polarised): 71 s on 16 vCPUs (Intel Xeon).", "Together these used 63 vCPU-minutes."]}}